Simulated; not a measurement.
{"material": "amorphous Ge₃₀Te₄₃Se₂₇", "family": "infrared chalcogenide glasses", "design": {"base": "Te", "second": "Ge", "second_percent": 30, "third": "Se", "third_percent": 27, "fourth": null, "fourth_percent": 0}, "nominal_atomic_percent": {"Ge": 30.0, "Se": 27.0, "Te": 43.0}, "method": "One cell of this glass, which learned potentials quenched from the melt and DFT then relaxed. One cell's values scatter about the glass's. The melts were cooled under a load, which was chosen to bring six trial glasses near their measured densities. So fast a quench leaves more disorder than a real glass has, and the composition may really crystallise or unmix. The cells were relaxed in r²SCAN+rVV10 at one k-point, without spin, first by VASP and then more tightly by our DFT code, which moved this cell's atoms by up to 0.59 Å. The density, the neighbours, the spectrum and HSE06's levels are our DFT code's, of the cells as it left them. The moduli, the formation energy and any dielectric constant are VASP's, of the cells as VASP had left them. A cell counts as relaxed if no force is over 0.15 eV/Å. A learned potential proposes how the ions follow a strain or a field, and directions in which it slides are pinned. That can leave one cell's modulus a fifth too high. The moduli are Voigt's averages, an upper bound. Neighbours are counted within 0.4 Å of the sum of their covalent radii but not across four-membered rings, and their means are over the atoms. The mean bond length averages each kind of bond's median. The formation energy is from the elements' crystals and molecules, whose runs had their own cutoff and k-meshes, with no correction. The electrons' responses are plain r²SCAN's. The spectrum is our DFT code's, of independent electrons on a 2×2×2 mesh, with the empty bands raised by HSE06's shift. Tauc's line is fitted where α is 100,000 to 400,000 per cm. The index is at 1550 nm, from that spectrum alone. The index leaves out the defects' absorption, below the Tauc gap or under 0.25 eV in r²SCAN. From that cut up to the foot of the range of Tauc's fit, or to 0.2 eV above the cut if that is higher, ε₂ is capped by a curve of Tauc's form, (1 − cut/E)², which is scaled to meet the spectrum there, so that ε₂ falls to zero with no step. That shape is a choice. The cut, and the share of ε₂ that the cap keeps, are the whole glass's. A nearly gapless cell's index can be a fifth from the others'. In plain r²SCAN this cell's gap is 0.62 eV at Γ, but 0.41 eV on the spectrum's mesh, so a gap at Γ overstates its band gap.", "check_against_measurements": {"summary": "Against measurements on chalcogenide films and glasses, this method's mean error, and its root-mean-square error in a change, were: density 3% low and 4% (32 cases, and 1 with no value); Young's modulus 14% low and 20% (32 cases); index 7% high and 11% (18 cases); dielectric constant κ 4% high and 24% (8 cases, and 2 with no value); Tauc gap 22% low and 29% (27 cases). Over amorphous materials of all sorts, they were 1% high and 2% for 50 bond lengths, and 1% high and 13% for 53 coordination numbers. Between like materials the Tauc gap did no better than predicting no change. There were too few cases to judge dielectric constant κ. No formation energy or thermal conductivity was compared. The check didn't have the cap on the spectrum, or our DFT code's relaxation, spectra and levels, so the errors with those are untested.", "properties": {"density": {"bar": "met", "least_change_taken_as_resolved": "10%"}, "Young's modulus": {"bar": "missed, with an error in a change of 20%, against a bar of 13% and 44% for predicting no change", "least_change_taken_as_resolved": "22%"}, "refractive index": {"bar": "missed, with an error in a change of 11%, against a bar of 3.5% and 22% for predicting no change", "least_change_taken_as_resolved": "13%"}, "mean bond length": {"bar": "missed, with an error in a change of 2.7% among films, against a bar of 2% and 22% for predicting no change", "least_change_taken_as_resolved": "4%"}, "mean coordination number": {"bar": "missed, with an error in a change of 13% (15% among films), against a bar of 10% and 69% for predicting no change", "least_change_taken_as_resolved": "17%"}}, "failed": {"Tauc gap, between like materials": "an error in a change of 29%, against a bar of 9% and 24% for predicting no change"}}, "atoms_in_the_cell": {"Ge": 30, "Se": 27, "Te": 43}, "density_g_per_cm3": 4.862, "youngs_modulus_gpa": null, "mean_coordination": 2.66, "mean_bond_length_angstrom": 2.555, "formation_energy_ev_per_atom": -0.03, "static_dielectric_constant": null, "refractive_index": 3.597, "tauc_gap_ev": null, "bulk_modulus_gpa": null, "shear_modulus_gpa": null, "electronic_dielectric_constant": null, "hse06_gap_between_levels_at_gamma_ev": 0.914, "failures": [], "structure_from_the_learned_potential": {"cubic_cell_side_angstrom": 14.84, "positions_angstrom": {"Ge": [[10.178, 3.579, 2.283], [11.324, 6.632, 5.648], [11.884, 9.462, 3.461], [3.184, 8.052, 4.689], [4.118, 4.888, 0.061], [12.675, 12.661, 12.544], [3.171, 10.063, 13.598], [12.91, 13.905, 9.235], [5.033, 8.239, 1.343], [13.514, 14.043, 5.702], [7.229, 9.29, 8.531], [7.902, 1.223, 0.496], [1.71, 13.478, 0.834], [2.134, 6.452, 8.212], [11.307, 10.768, 0.61], [0.177, 4.422, 13.87], [6.543, 2.261, 9.084], [1.905, 10.242, 2.529], [6.27, 2.953, 12.563], [1.847, 12.053, 11.524], [6.142, 6.135, 7.789], [1.63, 14.103, 8.031], [1.505, 0.639, 3.617], [9.318, 4.556, 14.021], [2.957, 2.765, 1.015], [5.716, 13.956, 8.849], [12.377, 6.134, 12.016], [12.133, 2.311, 5.079], [8.348, 9.776, 0.822], [13.582, 5.249, 8.487]], "Se": [[2.926, 12.652, 9.428], [11.515, 12.971, 14.627], [7.355, 7.806, 1.715], [0.167, 13.177, 12.851], [0.837, 8.707, 3.906], [10.087, 5.719, 1.043], [1.352, 12.466, 3.118], [6.581, 0.732, 13.432], [14.451, 1.356, 5.53], [3.888, 6.314, 2.096], [9.84, 10.748, 2.614], [6.894, 4.573, 14.204], [12.386, 3.17, 8.392], [8.133, 7.084, 8.735], [1.378, 9.715, 0.252], [1.894, 9.642, 11.621], [6.182, 3.803, 7.241], [4.617, 1.219, 10.045], [13.293, 9.984, 1.626], [7.779, 3.38, 10.761], [2.155, 3.085, 3.317], [13.631, 6.316, 6.303], [0.906, 4.707, 9.31], [10.126, 9.176, 14.159], [7.694, 0.441, 8.119], [11.713, 7.114, 3.36], [5.046, 8.606, 13.811]], "Te": [[2.274, 5.781, 13.117], [8.977, 11.068, 9.206], [1.029, 1.965, 14.245], [6.192, 7.126, 5.331], [11.393, 14.301, 7.173], [6.973, 11.852, 14.835], [10.639, 0.268, 3.763], [13.959, 5.949, 0.845], [3.936, 12.504, 13.139], [8.518, 13.724, 1.57], [6.613, 9.772, 5.99], [7.209, 1.386, 4.62], [9.995, 3.991, 8.175], [12.393, 10.339, 5.828], [3.828, 3.266, 11.726], [3.781, 0.373, 1.701], [2.754, 5.552, 5.867], [9.814, 5.944, 11.896], [11.39, 14.489, 11.226], [13.261, 3.708, 12.116], [10.338, 8.783, 6.783], [12.539, 7.275, 9.687], [4.758, 13.026, 6.274], [13.739, 11.366, 9.256], [0.958, 8.749, 8.106], [14.422, 0.414, 1.404], [12.257, 10.374, 11.473], [0.076, 0.74, 9.455], [9.649, 4.664, 5.501], [5.242, 9.671, 10.173], [6.748, 2.829, 2.252], [12.897, 3.433, 2.752], [10.295, 2.123, 14.621], [12.79, 13.378, 3.27], [3.279, 0.566, 6.421], [0.259, 4.675, 4.378], [6.843, 12.136, 10.672], [4.372, 6.731, 9.678], [3.284, 9.615, 6.921], [4.49, 10.342, 2.776], [0.428, 12.3, 6.554], [6.594, 13.568, 4.087], [13.674, 7.742, 13.593]]}}, "structure_relaxed_by_dft": {"cubic_cell_side_angstrom": 14.957, "positions_angstrom": {"Ge": [[10.323, 3.285, 2.594], [11.408, 6.864, 5.693], [12.269, 9.703, 3.603], [3.307, 7.96, 4.423], [3.854, 4.811, 14.721], [12.711, 12.793, 12.823], [3.117, 10.051, 13.555], [13.031, 14.019, 9.432], [5.116, 8.068, 0.974], [13.816, 14.199, 5.875], [7.325, 9.328, 8.534], [8.007, 1.05, 0.481], [1.707, 13.514, 0.87], [2.11, 6.514, 8.147], [11.391, 10.921, 0.872], [14.84, 4.455, 13.996], [6.635, 2.378, 9.336], [2.052, 10.239, 2.335], [6.55, 2.968, 12.777], [1.806, 12.232, 11.715], [6.291, 6.123, 7.903], [1.702, 14.377, 8.296], [1.515, 0.628, 3.684], [9.313, 4.574, 14.628], [2.776, 2.802, 0.941], [5.696, 14.24, 8.978], [12.236, 6.204, 12.104], [12.234, 2.193, 5.06], [8.214, 10.079, 1.021], [13.538, 5.453, 8.548]], "Se": [[2.991, 12.944, 9.673], [11.628, 13.134, 14.928], [7.429, 7.746, 0.996], [0.083, 13.367, 13.005], [1.008, 8.618, 3.653], [9.837, 5.53, 1.728], [1.607, 12.42, 3.149], [6.864, 0.67, 13.412], [14.619, 1.439, 5.629], [4.009, 6.174, 1.86], [10.293, 10.96, 3.031], [6.896, 4.529, 14.542], [12.467, 3.31, 8.35], [8.206, 7.141, 8.894], [1.316, 9.894, 0.095], [1.769, 9.827, 11.594], [6.49, 3.814, 7.383], [4.625, 1.498, 10.278], [13.504, 10.115, 1.618], [7.942, 3.564, 10.911], [2.106, 3.085, 3.328], [13.721, 6.491, 6.392], [0.754, 4.973, 9.404], [10.151, 9.435, 14.543], [7.741, 0.54, 8.343], [11.936, 7.37, 3.439], [4.762, 8.36, 13.58]], "Te": [[1.874, 5.948, 13.323], [9.053, 11.163, 9.072], [0.799, 2.014, 14.37], [6.272, 6.95, 5.421], [11.627, 14.375, 7.27], [7.183, 12.227, 14.25], [10.95, 0.028, 3.752], [13.464, 5.868, 0.72], [4.018, 12.494, 13.234], [8.264, 13.559, 1.455], [6.822, 9.596, 5.948], [7.446, 1.08, 4.511], [10.042, 3.917, 7.984], [12.965, 10.338, 6.032], [4.126, 3.469, 12.135], [3.707, 0.451, 1.607], [2.792, 5.58, 5.795], [9.687, 6.072, 12.571], [11.458, 14.595, 11.391], [13.213, 3.8, 12.059], [10.537, 9.218, 6.614], [12.213, 7.322, 9.745], [4.731, 13.264, 6.469], [13.938, 11.516, 9.566], [1.08, 8.844, 7.84], [14.558, 0.276, 1.604], [12.326, 10.548, 11.65], [0.021, 0.816, 9.647], [9.838, 4.801, 5.365], [5.327, 9.902, 10.076], [6.82, 2.59, 2.268], [13.072, 3.377, 2.778], [10.38, 2.142, 14.868], [13.187, 13.36, 3.469], [3.367, 0.706, 6.697], [0.281, 4.705, 4.479], [6.927, 12.261, 10.592], [4.363, 6.764, 9.565], [3.423, 9.593, 6.649], [4.657, 10.236, 2.349], [0.634, 12.545, 6.792], [6.351, 13.572, 4.003], [13.6, 7.745, 13.658]]}}, "structure_as_vasp_had_left_it": {"cubic_cell_side_angstrom": 14.934, "positions_angstrom": {"Ge": [[10.255, 3.444, 2.305], [11.395, 6.734, 5.698], [11.997, 9.687, 3.651], [3.258, 8.085, 4.503], [4.049, 4.805, 0.02], [12.751, 12.835, 12.87], [3.023, 10.02, 13.534], [13.153, 14.078, 9.475], [5.081, 8.217, 1.066], [13.728, 14.152, 5.846], [7.332, 9.314, 8.544], [7.87, 1.206, 0.454], [1.659, 13.515, 0.885], [2.165, 6.491, 8.191], [11.347, 10.805, 0.748], [0.082, 4.421, 14.057], [6.545, 2.321, 9.284], [1.91, 10.216, 2.356], [6.202, 3.076, 12.706], [1.539, 12.008, 11.404], [6.26, 6.121, 7.927], [1.79, 14.301, 8.145], [1.485, 0.563, 3.747], [9.229, 4.636, 14.265], [2.927, 2.727, 1.098], [5.76, 14.122, 8.876], [12.403, 6.139, 12.095], [12.123, 2.24, 5.11], [8.299, 10.189, 0.671], [13.66, 5.302, 8.543]], "Se": [[3.037, 12.923, 9.612], [11.551, 13.081, 14.911], [7.426, 7.996, 1.225], [0.164, 13.165, 13.117], [0.924, 8.627, 3.75], [10.011, 5.67, 1.279], [1.353, 12.387, 3.119], [6.465, 0.817, 13.519], [14.54, 1.423, 5.629], [4.053, 6.285, 2.01], [9.852, 10.728, 2.671], [6.747, 4.658, 14.414], [12.459, 3.219, 8.5], [8.206, 7.115, 8.883], [1.24, 9.752, 0.115], [1.774, 9.577, 11.552], [6.319, 3.807, 7.387], [4.589, 1.299, 10.223], [13.363, 10.014, 1.663], [7.762, 3.501, 10.936], [2.189, 3.002, 3.44], [13.721, 6.328, 6.369], [0.925, 4.748, 9.301], [10.148, 9.505, 14.124], [7.751, 0.554, 8.278], [11.913, 7.272, 3.464], [4.808, 8.448, 13.645]], "Te": [[2.157, 5.818, 13.305], [9.146, 11.075, 9.058], [0.963, 1.965, 14.443], [6.215, 6.957, 5.442], [11.623, 14.277, 7.38], [6.87, 12.236, 14.503], [10.727, 0.07, 3.842], [13.816, 5.948, 0.845], [3.766, 12.446, 13.045], [8.399, 13.727, 1.451], [6.789, 9.602, 5.968], [7.426, 1.277, 4.578], [10.084, 4.048, 8.22], [12.95, 10.226, 6.083], [3.794, 3.382, 11.795], [3.764, 0.336, 1.75], [2.817, 5.64, 5.789], [9.823, 6.017, 12.158], [11.612, 14.713, 11.448], [13.344, 3.723, 12.181], [10.549, 9.056, 6.724], [12.602, 7.309, 9.764], [4.834, 13.192, 6.36], [14.098, 11.544, 9.643], [0.977, 8.764, 7.904], [14.501, 0.339, 1.587], [12.342, 10.609, 11.619], [0.201, 0.849, 9.561], [9.826, 4.645, 5.527], [5.398, 9.94, 10.15], [6.779, 2.758, 2.304], [12.948, 3.431, 2.857], [10.236, 2.154, 14.632], [12.98, 13.38, 3.444], [3.437, 0.654, 6.522], [0.347, 4.654, 4.491], [7.045, 12.301, 10.534], [4.405, 6.853, 9.618], [3.305, 9.654, 6.77], [4.503, 10.374, 2.401], [0.62, 12.488, 6.679], [6.586, 13.657, 3.992], [13.772, 7.683, 13.645]]}}, "notes_on_the_results": {"why_null": "Values of tauc_gap_ev that aren't known to be sound are left out. Values of youngs_modulus_gpa, bulk_modulus_gpa, shear_modulus_gpa, electronic_dielectric_constant and static_dielectric_constant that aren't known to be sound are left out."}, "run_times": ["melt and quench on a learned NEP in LAMMPS, and an anneal on PET-MAD-S 1.6, 6 runs (100 atoms): 646 to 679 s each on 4 vCPUs (Intel Xeon).", "r²SCAN+rVV10 relaxation in our DFT code, 6 runs (100 atoms): 123 to 372 s each on 8 vCPUs (AMD EPYC).", "r²SCAN optical spectrum and HSE06 levels in our DFT code, 6 runs (100 atoms): 131 to 236 s each on 16 vCPUs (AMD EPYC, Intel Xeon)."]}